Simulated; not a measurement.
{"formula": "Ra2MgRuO6", "space_group": "Fm-3m", "property": "electric field gradients and quadrupole couplings", "method": {"name": "r²SCAN", "program": "dft", "known_error": "In our tests on 74 crystals, none a known magnet or with a U, 83 quadrupole couplings lay typically 10% from the measured ones, but small ones can be far off, and in four salts with nearly degenerate d orbitals Fe's Mössbauer splittings were mostly 1.6 to 3 times too large."}, "notes": ["The gradients are for atoms at rest. Vzz is the tensor's principal value of largest size. A coupling is the size of eQVzz/h, for the isotope's tabulated quadrupole moment Q (Stone, IAEA, INDC(NDS)-0833, 2021).", "We haven't compared a gradient at Ra with measurement, so the known error doesn't cover it.", "The gradients are those of the magnetic state, whose order, uneven filling of the orbitals or slight distortion can give a site a gradient or an asymmetry that the structure's symmetry forbids. Where it makes a site's atoms differ, the largest is given. An NQR line leaves out the hyperfine field of that order, which would split it.", "The values leave out spin–orbit coupling.", "The remaining notes are on the crystal's structure and ground state.", "Nearly all the compounds of Ra from which the hull is built are copies of like elements' compounds, so a missing competing phase is likelier than usual.", "Without a U, r²SCAN can turn an insulating oxide or halide with moments into a metal.", "The magnetic orders were compared without spin–orbit coupling, which is strong on Ru, and can change which is lowest.", "r²SCAN can give a metal moments that are too large, or that the real one lacks, and can choose the wrong order."], "caution": "Some of these results are doubtful; see the notes after them.", "values": {"sites": {"Ra": {"Vzz_1e21_V_per_m2": -6.72, "asymmetry": 0.0}, "Mg": {"Vzz_1e21_V_per_m2": -0.04, "asymmetry": 0.0, "isotope": "25Mg", "quadrupole_coupling_size_MHz": 0.196, "highest_NQR_line_MHz": 0.059}, "Ru": {"Vzz_1e21_V_per_m2": -6.02, "asymmetry": 0.0, "isotope": "101Ru", "quadrupole_coupling_size_MHz": 67.0, "highest_NQR_line_MHz": 20.1}, "O": {"Vzz_1e21_V_per_m2": 6.02, "asymmetry": 0.38, "Vzz_axis": "along ⟨100⟩ (along its bonds to Mg and Ru)", "isotope": "17O", "quadrupole_coupling_size_MHz": 3.73, "highest_NQR_line_MHz": 1.09}}}, "structure": {"cell": {"a": 8.179}, "sites": [["Ra", "8c", 0.25, 0.25, 0.25], ["Mg", "4a", 0, 0, 0], ["Ru", "4b", 0.5, 0.5, 0.5], ["O", "24e", 0.2629, 0, 0]], "relaxed_in": "r²SCAN", "starting_structure": "a guess, made by putting other elements into another crystal's structure, with its cell estimated from like compounds, by learned potentials and a fit to DFT's volumes"}, "ground_state": {"method": "r²SCAN", "program": "dft", "energy_above_hull_meV_per_atom": 21, "magnetic_order": "antiferromagnetic"}, "notes_on_the_results": {"notes": ["By Löwdin's projections, O's p orbital along the axis of Vzz holds 1.59 electrons, and the two across it 1.68 each on average. These counts move charge from anions to cations, so they compare only between sites with like neighbours, and to about 0.03 electron. In our tests an imbalance of under 0.2 electron followed the gradient poorly.", "At Ra, Mg and Ru, a coarser mesh of k-points may change the gradient by up to a quarter, or by 0.04 × 10²¹ V/m² where it is small.", "The remaining notes are on the crystal's structure and ground state.", "The Ru ions lie on a symmetry axis and, by a rough count from the net moment, may have their d level partly filled. Uniform strains that split it led to no clearly lower state, but no run started from a Jahn–Teller distortion that alternates from ion to ion. So r²SCAN could have missed a gap that needs such a distortion, or an order of the orbitals or charges."]}, "run_times": {"this_property": ["r²SCAN single point with electric field gradients, 2 runs (20 atoms, spin-polarised): 28 s (392 k-points) and 45 s (864 k-points) on 16 vCPUs (Intel Xeon).", "r²SCAN single point (20 atoms, 432 k-points, spin-polarised): 39 s on 16 vCPUs (Intel Xeon).", "Together these used 30 vCPU-minutes."]}}